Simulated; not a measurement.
{"formula": "Bi3AsTe6", "space_group": "R3m", "property": "band gap under pressure", "method": {"name": "r²SCAN+rVV10, from cells of slightly less and more volume with the shape and atoms relaxed, at 0 K", "program": "dft", "known_error": "In our tests of r²SCAN on nine mostly stiff crystals without moments, the gap's dE/d ln V was on average 1.0 eV from the measured one and its dE/dP 7 meV per GPa, though a soft crystal's error per GPa can be many times that."}, "notes": ["Its molecules, chains or layers are only weakly bound to one another, so the modulus, and any slope per GPa, is rough.", "The remaining notes are on the crystal's structure and ground state.", "Without spin–orbit coupling, the gap in r²SCAN+rVV10 of a compound of Pb, Bi or Po can be far wider than the real one, as it is in PbTe and Bi₂Te₃.", "With spin–orbit coupling a gap in r²SCAN+rVV10 is usually too narrow, so it needn't be nearer the real one than the gap without."], "caution": "Some of these results are doubtful; see the notes after them.", "values": {"gap_slope_with_pressure_meV_per_GPa": -99.2, "gap_slope_with_log_volume_eV": 2.77, "least_direct_gap_slope_with_log_volume_eV": 2.77, "hydrostatic_bulk_modulus_GPa": 28.0}, "structure": {"cell": {"a": 4.304, "c": 62.139}, "sites": [["Bi", "3a", 0, 0, 0], ["Bi", "3a", 0, 0, 0.1056], ["Bi", "3a", 0, 0, 0.506], ["As", "3a", 0, 0, 0.6049], ["Te", "3a", 0, 0, 0.2009], ["Te", "3a", 0, 0, 0.2998], ["Te", "3a", 0, 0, 0.4107], ["Te", "3a", 0, 0, 0.6952], ["Te", "3a", 0, 0, 0.8058], ["Te", "3a", 0, 0, 0.9148]], "relaxed_in": "r²SCAN+rVV10", "starting_structure": "a calculated one, made by putting other elements into a structure from the Materials Project or the Crystallography Open Database and relaxing it with the learned potential PET-OMat"}, "ground_state": {"method": "r²SCAN+rVV10", "program": "dft", "energy_above_hull_meV_per_atom": 21, "band_gap_eV": 0.47, "band_gap_with_spin_orbit_eV": 0.0, "magnetic_order": "none"}, "notes_on_the_results": {"notes": ["With 2% less and more volume (steps of 0.02 in ln V), and the shape and atoms relaxed, the pressure changes by +0.62 and −0.49 GPa, which is a bulk modulus of 28.0 GPa. Each 1% of volume changes a by 0.16% and c by 0.67%.", "The r²SCAN+rVV10 gap changes by −54 meV when squeezed and by +57 meV when stretched, so dE/d ln V is 2.77 eV and dE/dP is −99.2 meV per GPa.", "The gap stays direct, so the least direct gap has nearly the same slope.", "Spin–orbit coupling closes the gap in r²SCAN+rVV10, so these values, which leave it out, may be far off."]}, "run_times": {"this_property": ["r²SCAN+rVV10 relaxation in a fixed cell, 7 runs (10 atoms, 169 k-points): from 13 s (3 steps) to 28 s (5 steps) on 16 vCPUs (AMD EPYC), summing to 2.1 min.", "r²SCAN+rVV10 single point with band energies, 3 runs (10 atoms, 100 k-points, bands at 15 k-points): 21 to 23 s each on 4 vCPUs (AMD EPYC), summing to 66 s.", "Together these used 37 vCPU-minutes."]}}